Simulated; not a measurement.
{"formula": "YRuCuGe2", "space_group": "I-4m2", "property": "electric field gradients and quadrupole couplings", "method": {"name": "r²SCAN", "program": "dft", "known_error": "In our tests on 74 crystals, none a known magnet or with a U, 83 quadrupole couplings lay typically 10% from the measured ones, but small ones can be far off, and in four salts with nearly degenerate d orbitals Fe's Mössbauer splittings were mostly 1.6 to 3 times too large."}, "notes": ["The gradients are for atoms at rest. Vzz is the tensor's principal value of largest size. A coupling is the size of eQVzz/h, for the isotope's tabulated quadrupole moment Q (Stone, IAEA, INDC(NDS)-0833, 2021).", "The gradients are those of the magnetic state, whose order, uneven filling of the orbitals or slight distortion can give a site a gradient or an asymmetry that the structure's symmetry forbids. Where it makes a site's atoms differ, the largest is given. An NQR line leaves out the hyperfine field of that order, which would split it."], "caution": "Some of these results are doubtful; see the notes after them.", "values": {"sites": {"Y": {"Vzz_1e21_V_per_m2": -1.65, "asymmetry": 0.02}, "Ru": {"Vzz_1e21_V_per_m2": -5.11, "asymmetry": 0.02, "isotope": "101Ru", "quadrupole_coupling_size_MHz": 56.8, "highest_NQR_line_MHz": 17.0}, "Cu": {"Vzz_1e21_V_per_m2": 1.94, "asymmetry": 0.02, "Vzz_axis": "along c", "isotope": "63Cu", "quadrupole_coupling_size_MHz": 10.3, "highest_NQR_line_MHz": 5.17}, "Ge": {"Vzz_1e21_V_per_m2": -6.84, "asymmetry": 0.52, "isotope": "73Ge", "quadrupole_coupling_size_MHz": 32.4, "highest_NQR_line_MHz": 5.28}}}, "structure": {"cell": {"a": 4.049, "c": 10.446}, "sites": [["Y", "2a", 0, 0, 0], ["Ru", "2c", 0, 0.5, 0.25], ["Cu", "2d", 0, 0.5, 0.75], ["Ge", "4e", 0, 0, 0.3796]], "relaxed_in": "r²SCAN", "starting_structure": "a calculated one from the Alexandria database"}, "ground_state": {"method": "r²SCAN", "program": "dft", "energy_above_hull_meV_per_atom": 95, "magnetic_order": "antiferromagnetic", "kind_of_order_is_decided_in_this_method": false}, "notes_on_the_results": {"notes": ["By Löwdin's projections, Cu's d orbitals hold 9.68 electrons, and dxy + dx²−y² − (dxz + dyz)/2 − dz² is 0.00, with z along the axis of Vzz. These counts move charge from anions to cations, so they compare only between sites with like neighbours, and to about 0.03 electron. A positive imbalance makes Vzz more positive, but uneven p orbitals, which aren't counted, often outweigh it.", "At Y, Ru and Ge, a coarser mesh of k-points may change the gradient by up to a quarter, or by 0.04 × 10²¹ V/m² where it is small.", "The remaining notes are on the crystal's structure and ground state.", "The magnetic order is undecided, since the lowest states are too close to rank with confidence. Only some starts reach its moments, and DFT often gives such a metal moments that the real one lacks, so this one's may not be real.", "The ground state leaves out spin–orbit coupling, which is strong on Ru, and can change or remove the moments, and with them the order and any gap."]}, "run_times": {"this_property": ["r²SCAN single point with electric field gradients, 2 runs (10 atoms, spin-polarised): 3.5 min (1,152 k-points) and 6.3 min (2,376 k-points) on 16 vCPUs (Intel Xeon).", "r²SCAN single point (10 atoms, 576 k-points, spin-polarised): 2.5 min on 16 vCPUs (Intel Xeon).", "Together these used 3.3 vCPU-hours."]}}